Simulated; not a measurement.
{"material": "Pd(111) on SrHfO₃(001) (orthorhombic perovskite structure)", "family": "metal films on oxides and halides", "design": {"metal": "Pd(111)", "substrate": "SrHfO3(001)"}, "interface": "Pd(111) on SrHfO₃(001) (orthorhombic perovskite structure)", "metal_structure": "fcc", "model": "A clean film on a clean face, at 0 K. It is strained to a common cell with at least six of its atoms to a layer, and never to a smaller one or a multiple of that, even where the two lattices match, so it usually meets the face at many different sites. The work of adhesion is the work to part them, or twice the metal's surface energy if that is less. The contact angle follows from it by the Young–Dupré equation.", "method": "r²SCAN+rVV10 with PAW at 450 eV, in the DFT code. The learned potential PET-MAD searched for the face's reconstruction and the film's placing, and DFT relaxed the lowest that it found, with the ceramic's lower half held and the film's outer layers rigid. There is no dipole correction. Each material's crystal and surface energy, and an insulator's band edges, were calculated once beforehand, and aren't among this design's timed runs.", "check_against_measurements": {"summary": "The work of adhesion was compared with published wetting, mostly read at second hand (Harding 1970, Ogino 1973, Li 1992, Gladkikh 2015, and others). Nearly all is of liquid drops, whose works were divided by 0.78, the median ratio of the liquids' measured tensions to the calculated surface energies. On 46 pairs, changes were 0.73 J/m² off, against 0.84 for predicting none, but changes of substrate alone were no better than predicting none, and Fe, Co and Ni on silica came out about 1 J/m² too low. So the least change is supported only for a change of metal. A single contact angle, fitted to all pairs, does better, at 0.60. Pairs that reacted in the laboratory were left out, though some are allowed here, such as Ti on MgO. The angle was not scored, and the height and the barrier are unchecked. Three pairs that were found later, on Y₂O₃ and BaTiO₃, were missed by 0.4 to 0.6 J/m², and leave those figures nearly as they are. Only 16 of the listed crystals were compared, so the rest are unchecked, as are films of Sb, Bi and compounds.", "properties": {"work of adhesion": {"bar": "missed, with an error in a change of 0.73 J/m² where at most 0.45 was allowed, and 73% of signs right where 80% were needed", "least_change_taken_as_resolved": "0.8 J/m²"}}, "failed": {"a work of adhesion's change between two substrates": "an error in a change of 0.68 J/m², against a bar of 0.45 and 0.60 for predicting no change"}}, "work_of_adhesion_J_per_m2": 1.41, "work_to_part_J_per_m2": 1.41, "work_to_part_before_sides_relax_J_per_m2": 1.73, "work_to_part_by_PET_MAD_J_per_m2": 1.0, "given_back_as_sides_relax_J_per_m2": {"film": 0.05, "ceramic": 0.27}, "contact_angle_degrees": 105, "metal_surface_energy_J_per_m2": 1.89, "ceramic_surface_energy_mean_of_both_faces_J_per_m2": 1.63, "first_layer_above_highest_ceramic_atom_angstrom": 1.75, "first_layer_to_nearest_ceramic_atom": {"Pd–O": {"least_angstrom": 2.02, "mean_angstrom": 2.63, "film_atoms": 14, "film_atoms_near_the_least": 7, "near_means_within_angstrom": 0.35}, "Pd–Sr": {"least_angstrom": 3.0, "mean_angstrom": 3.45, "film_atoms": 14, "film_atoms_near_the_least": 6, "near_means_within_angstrom": 0.35}, "Pd–Hf": {"least_angstrom": 2.89, "mean_angstrom": 3.44, "film_atoms": 14, "film_atoms_near_the_least": 5, "near_means_within_angstrom": 0.35}}, "in_the_top_angstrom_of_a_cell_of_the_bare_face": "4 O, 2 Sr and 2 Hf", "area_angstrom2": 94.1, "film_principal_strains": [0.0674, -0.0397], "angle_as_laid_between_film_shortest_in_plane_bond_and_face_shortest_repeat_degrees": 25.1, "k_mesh": [3, 3, 1], "electron_barrier_with_HSE06_edges_eV": 2.59, "ceramic_HSE06_gap_on_its_mesh_eV": 5.88, "barrier_range_over_the_middle_atoms_eV": 0.32, "barrier_definition": "The bulk's HSE06 conduction edge, lined up on the electrostatic potential at the slab's middle atoms, less the slab's r²SCAN+rVV10 Fermi level. The range is the span of those atoms' line-ups. That span is between single sites of a thin, relaxed slab, and isn't the mean's error. In 173 test designs the innermost atoms alone moved the mean by at most about 0.25 eV.", "bulk_HSE06_and_r2SCAN_edges_seconds_on_16_CPUs": 79, "crystals": ["SrHfO₃ is indexed in Pnma, with a = 5.781 Å, b = 8.139 Å, c = 5.754 Å, as DFT relaxed it. It started from the Materials Project's entry mp-3378, which PET-MAD relaxed first."], "structure_relaxed_by_PET_MAD": {"cell_angstrom": [[5.781, 8.139, 0.0], [-5.781, 8.139, 0.0], [0.0, 0.0, 30.094]], "elements": ["O", "O", "O", "O", "O", "O", "Sr", "Sr", "Hf", "Hf", "Hf", "Hf", "Sr", "Sr", "O", "O", "O", "O", "O", "O", "O", "O", "O", "O", "O", "O", "Sr", "Sr", "Hf", "Hf", "Hf", "Hf", "Sr", "Sr", "O", "O", "O", "O", "O", "O", "O", "O", "O", "O", "O", "O", "Sr", "Sr", "Hf", "Hf", "Hf", "Hf", "Sr", "Sr", "O", "O", "O", "O", "O", "O", "O", "O", "O", "O", "O", "O", "Sr", "Sr", "Hf", "Hf", "Hf", "Hf", "Sr", "Sr", "O", "O", "O", "O", "O", "O", "Pd", "Pd", "Pd", "Pd", "Pd", "Pd", "Pd", "Pd", "Pd", "Pd", "Pd", "Pd", "Pd", "Pd", "Pd", "Pd", "Pd", "Pd", "Pd", "Pd", "Pd", "Pd", "Pd", "Pd", "Pd", "Pd", "Pd", "Pd", "Pd", "Pd", "Pd", "Pd", "Pd", "Pd", "Pd", "Pd", "Pd", "Pd", "Pd", "Pd", "Pd", "Pd", "Pd", "Pd", "Pd", "Pd", "Pd", "Pd", "Pd", "Pd", "Pd", "Pd", "Pd", "Pd", "Pd", "Pd"], "positions_angstrom": [[3.882, 8.093, 5.5], [-1.899, 8.093, 5.5], [-1.899, 12.255, 5.5], [-1.899, 4.115, 5.5], [0.201, 10.174, 6.038], [0.201, 2.034, 6.038], [2.731, 6.104, 6.349], [-3.05, 6.104, 6.349], [5.54, 8.187, 6.476], [-0.242, 8.187, 6.476], [-0.242, 4.021, 6.476], [-0.242, 12.161, 6.476], [-3.032, 10.174, 6.189], [2.749, 10.174, 6.189], [0.145, 6.104, 6.472], [0.145, 14.243, 6.472], [1.655, 3.899, 7.608], [1.655, 12.039, 7.608], [-4.126, 8.309, 7.608], [1.655, 8.309, 7.608], [-1.138, 8.389, 8.194], [4.643, 8.389, 8.194], [-1.138, 11.958, 8.194], [-1.138, 3.819, 8.194], [3.046, 6.104, 8.876], [-2.735, 6.104, 8.876], [0.161, 2.034, 9.342], [0.161, 10.174, 9.342], [-2.946, 8.123, 9.261], [2.835, 8.123, 9.261], [2.835, 4.086, 9.261], [2.835, 12.225, 9.261], [-0.151, 14.243, 9.324], [-0.151, 6.104, 9.324], [-2.991, 10.174, 9.632], [2.79, 10.174, 9.632], [1.257, 4.371, 10.546], [1.257, 12.51, 10.546], [1.257, 7.838, 10.546], [-4.524, 7.838, 10.546], [4.132, 7.868, 10.95], [-1.644, 7.856, 10.945], [-1.639, 12.489, 10.946], [-1.648, 4.342, 10.953], [-0.111, 10.174, 11.884], [-0.061, 2.035, 11.873], [2.757, 6.105, 12.191], [-3.027, 6.109, 12.191], [5.742, 8.115, 12.194], [-0.041, 8.115, 12.202], [-0.038, 4.096, 12.197], [-0.028, 12.226, 12.193], [-2.789, 10.162, 12.205], [3.027, 10.167, 12.154], [0.154, 6.104, 12.559], [0.144, 14.242, 12.541], [1.689, 3.845, 13.389], [1.744, 11.941, 13.344], [-4.108, 8.359, 13.404], [1.709, 8.416, 13.373], [-1.266, 8.247, 13.845], [4.524, 8.294, 13.857], [-1.258, 12.109, 13.849], [-1.225, 3.905, 13.87], [2.926, 6.127, 14.808], [-2.803, 6.089, 14.774], [0.0, 2.007, 15.045], [-0.12, 10.178, 15.043], [-3.015, 8.129, 15.087], [2.745, 8.173, 15.078], [2.778, 4.052, 15.053], [2.78, 12.193, 15.06], [-0.171, 14.265, 15.049], [-0.139, 6.098, 15.103], [-2.768, 10.162, 15.178], [3.14, 10.181, 15.421], [1.061, 4.073, 16.119], [0.954, 12.24, 15.867], [0.958, 8.194, 15.983], [-4.756, 8.034, 16.112], [-0.929, 13.799, 17.965], [-0.498, 16.721, 17.838], [-2.562, 18.481, 17.706], [1.142, 12.102, 17.873], [2.018, 17.948, 17.964], [-0.116, 19.732, 17.852], [-2.167, 21.43, 17.771], [1.58, 15.008, 17.906], [2.382, 20.865, 17.876], [0.32, 22.58, 18.084], [4.039, 16.162, 17.804], [-2.934, 15.54, 17.895], [0.754, 25.352, 17.888], [4.467, 19.082, 17.91], [-0.47, 12.266, 20.159], [-0.094, 15.202, 20.162], [-2.12, 16.973, 20.064], [-4.212, 18.668, 20.058], [2.399, 16.373, 20.149], [0.328, 18.116, 20.129], [-1.758, 19.83, 20.026], [1.974, 13.465, 20.085], [2.817, 19.272, 20.152], [0.722, 20.986, 20.193], [-1.358, 22.752, 20.153], [3.21, 22.134, 20.139], [1.196, 23.929, 20.208], [4.884, 17.505, 20.117], [-0.072, 10.744, 22.347], [0.341, 13.651, 22.347], [-1.724, 15.395, 22.347], [-3.789, 17.139, 22.347], [2.818, 14.813, 22.347], [0.754, 16.558, 22.347], [-1.311, 18.302, 22.347], [-3.376, 20.046, 22.347], [3.231, 17.72, 22.347], [1.167, 19.464, 22.347], [-0.898, 21.208, 22.347], [3.644, 20.627, 22.347], [1.58, 22.371, 22.347], [-0.485, 24.115, 22.347], [-1.173, 13.844, 24.594], [-0.76, 16.751, 24.594], [-2.825, 18.495, 24.594], [0.891, 12.1, 24.594], [1.717, 17.914, 24.594], [-0.348, 19.658, 24.594], [-2.412, 21.402, 24.594], [1.304, 15.007, 24.594], [2.13, 20.821, 24.594], [0.065, 22.565, 24.594], [3.782, 16.17, 24.594], [-3.238, 15.588, 24.594], [0.478, 25.472, 24.594], [4.195, 19.077, 24.594]]}, "structure_relaxed_by_DFT": {"cell_angstrom": [[5.781, 8.139, 0.0], [-5.781, 8.139, 0.0], [0.0, 0.0, 30.094]], "elements": ["O", "O", "O", "O", "O", "O", "Sr", "Sr", "Hf", "Hf", "Hf", "Hf", "Sr", "Sr", "O", "O", "O", "O", "O", "O", "O", "O", "O", "O", "O", "O", "Sr", "Sr", "Hf", "Hf", "Hf", "Hf", "Sr", "Sr", "O", "O", "O", "O", "O", "O", "O", "O", "O", "O", "O", "O", "Sr", "Sr", "Hf", "Hf", "Hf", "Hf", "Sr", "Sr", "O", "O", "O", "O", "O", "O", "O", "O", "O", "O", "O", "O", "Sr", "Sr", "Hf", "Hf", "Hf", "Hf", "Sr", "Sr", "O", "O", "O", "O", "O", "O", "Pd", "Pd", "Pd", "Pd", "Pd", "Pd", "Pd", "Pd", "Pd", "Pd", "Pd", "Pd", "Pd", "Pd", "Pd", "Pd", "Pd", "Pd", "Pd", "Pd", "Pd", "Pd", "Pd", "Pd", "Pd", "Pd", "Pd", "Pd", "Pd", "Pd", "Pd", "Pd", "Pd", "Pd", "Pd", "Pd", "Pd", "Pd", "Pd", "Pd", "Pd", "Pd", "Pd", "Pd", "Pd", "Pd", "Pd", "Pd", "Pd", "Pd", "Pd", "Pd", "Pd", "Pd", "Pd", "Pd"], "positions_angstrom": [[3.882, 8.093, 5.5], [-1.899, 8.093, 5.5], [-1.899, 12.255, 5.5], [-1.899, 4.115, 5.5], [0.201, 10.174, 6.038], [0.201, 2.034, 6.038], [2.731, 6.104, 6.349], [-3.05, 6.104, 6.349], [5.54, 8.187, 6.476], [-0.242, 8.187, 6.476], [-0.242, 4.021, 6.476], [-0.242, 12.161, 6.476], [-3.032, 10.174, 6.189], [2.749, 10.174, 6.189], [0.145, 6.104, 6.472], [0.145, 14.243, 6.472], [1.655, 3.899, 7.608], [1.655, 12.039, 7.608], [-4.126, 8.309, 7.608], [1.655, 8.309, 7.608], [-1.138, 8.389, 8.194], [4.643, 8.389, 8.194], [-1.138, 11.958, 8.194], [-1.138, 3.819, 8.194], [3.046, 6.104, 8.876], [-2.735, 6.104, 8.876], [0.161, 2.034, 9.342], [0.161, 10.174, 9.342], [-2.946, 8.123, 9.261], [2.835, 8.123, 9.261], [2.835, 4.086, 9.261], [2.835, 12.225, 9.261], [-0.151, 14.243, 9.324], [-0.151, 6.104, 9.324], [-2.991, 10.174, 9.632], [2.79, 10.174, 9.632], [1.257, 4.371, 10.546], [1.257, 12.51, 10.546], [1.257, 7.838, 10.546], [-4.524, 7.838, 10.546], [4.131, 7.868, 10.943], [-1.647, 7.859, 10.94], [-1.642, 12.495, 10.937], [-1.651, 4.347, 10.943], [-0.125, 10.177, 11.878], [-0.075, 2.035, 11.866], [2.75, 6.11, 12.176], [-3.031, 6.111, 12.183], [5.741, 8.115, 12.192], [-0.041, 8.119, 12.194], [-0.042, 4.099, 12.185], [-0.03, 12.232, 12.185], [-2.784, 10.156, 12.184], [3.036, 10.172, 12.145], [0.152, 6.108, 12.55], [0.146, 14.245, 12.542], [1.686, 3.826, 13.361], [1.735, 11.931, 13.328], [-4.118, 8.384, 13.406], [1.704, 8.438, 13.353], [-1.272, 8.248, 13.84], [4.522, 8.289, 13.85], [-1.262, 12.119, 13.841], [-1.228, 3.917, 13.856], [2.904, 6.128, 14.778], [-2.822, 6.098, 14.752], [-0.006, 2.016, 15.024], [-0.12, 10.189, 15.019], [-3.015, 8.137, 15.076], [2.739, 8.18, 15.051], [2.758, 4.058, 15.014], [2.775, 12.2, 15.036], [-0.193, 14.26, 15.058], [-0.154, 6.108, 15.079], [-2.764, 10.172, 15.182], [3.146, 10.187, 15.389], [1.031, 4.081, 16.06], [0.95, 12.246, 15.839], [0.949, 8.189, 15.936], [-4.773, 8.053, 16.097], [-0.888, 13.815, 17.956], [-0.47, 16.716, 17.802], [-2.518, 18.483, 17.685], [1.168, 12.076, 17.843], [2.066, 17.929, 17.894], [-0.048, 19.714, 17.843], [-2.12, 21.382, 17.743], [1.617, 14.961, 17.857], [2.435, 20.889, 17.831], [0.343, 22.576, 18.03], [4.05, 16.135, 17.767], [-2.905, 15.549, 17.851], [0.764, 25.361, 17.849], [4.488, 19.098, 17.867], [-0.476, 12.264, 20.113], [-0.075, 15.205, 20.108], [-2.102, 16.969, 20.016], [-4.196, 18.669, 20.018], [2.408, 16.36, 20.083], [0.348, 18.105, 20.067], [-1.73, 19.815, 19.995], [1.99, 13.453, 20.036], [2.822, 19.27, 20.089], [0.742, 20.981, 20.132], [-1.346, 22.741, 20.1], [3.217, 22.142, 20.105], [1.192, 23.936, 20.141], [4.883, 17.51, 20.062], [-0.086, 10.736, 22.282], [0.327, 13.642, 22.282], [-1.738, 15.387, 22.282], [-3.802, 17.131, 22.282], [2.805, 14.805, 22.282], [0.74, 16.549, 22.282], [-1.325, 18.294, 22.282], [-3.389, 20.038, 22.282], [3.218, 17.712, 22.282], [1.153, 19.456, 22.282], [-0.912, 21.2, 22.282], [3.63, 20.619, 22.282], [1.566, 22.363, 22.282], [-0.499, 24.107, 22.282], [-1.187, 13.836, 24.528], [-0.774, 16.743, 24.528], [-2.839, 18.487, 24.528], [0.878, 12.092, 24.528], [1.704, 17.906, 24.528], [-0.361, 19.65, 24.528], [-2.426, 21.394, 24.528], [1.291, 14.999, 24.528], [2.116, 20.813, 24.528], [0.052, 22.557, 24.528], [3.768, 16.162, 24.528], [-3.252, 15.58, 24.528], [0.465, 25.464, 24.528], [4.181, 19.069, 24.528]]}, "run_times": ["search of a film's placings with PET-MAD (136 atoms): 82 s on 16 vCPUs (AMD EPYC).", "r²SCAN+rVV10 relaxation of a slab, 5 runs (56 to 136 atoms): 46 to 523 s each on 16 vCPUs (AMD EPYC).", "r²SCAN+rVV10 levels of a slab (136 atoms): 361 s on 16 vCPUs (AMD EPYC)."]}